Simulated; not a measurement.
{"formula": "AgInTeS", "space_group": "Cc", "property": "effective masses", "method": {"name": "r²SCAN+rVV10 without spin–orbit coupling or phonons, as the bare bands' conductivity masses, averaged over each edge's carriers at 300 K", "program": "The DFT code and BoltzTraP2 26.3.1", "known_error": "In our tests against HSE06 with spin–orbit coupling, r²SCAN's mean masses were 8% off for the electrons of 12 semiconductors and 13% off for the holes of nine, which were mostly too light."}, "notes": ["A carrier's mass is the harmonic mean over directions.", "The distance to the next band is the least at one k-point, among the states within 0.1 eV of the edge.", "Spin–orbit coupling on its heavy atoms can change the masses markedly.", "The remaining notes are on the crystal's structure and ground state.", "r²SCAN+rVV10 puts Cu's and Ag's filled d levels too high, so such a compound's gap is typically 0.6 to 1.1 eV too narrow, and can close."], "values": {"electron_mass_mₑ": 0.11, "electron_masses_by_direction_mₑ": {"at 15° from the normal to the ab plane": 0.096, "at 15° from a": 0.11, "along b": 0.12}, "electron_density_of_states_mass_mₑ": 0.1, "effective_density_of_conduction_states_at_300_K_per_cm3": 8e+17, "conduction_bottom_at": "Γ", "distance_to_the_next_conduction_band_eV": 1.75, "hole_mass_mₑ": 0.55, "hole_masses_by_direction_mₑ": {"at 3° from the normal to the ab plane": 0.32, "at 3° from a": 0.87, "along b": 0.88}, "hole_density_of_states_mass_mₑ": 0.6, "effective_density_of_valence_states_at_300_K_per_cm3": 1.2e+19, "valence_top_at": "Γ", "distance_to_the_next_valence_band_eV": 0.13}, "structure": {"cell": {"a": 8.686, "b": 8.733, "c": 7.319, "beta": 124.99}, "sites": [["Ag", "4a", 0, 0.158, 0], ["In", "4a", 0.0338, 0.3859, 0.5003], ["Te", "4a", 0.1425, 0.1167, 0.7463], ["S", "4a", 0.1462, 0.3861, 0.2535]], "relaxed_in": "r²SCAN+rVV10", "starting_structure": "a calculated one from the Open Quantum Materials Database"}, "ground_state": {"method": "r²SCAN+rVV10", "program": "dft", "energy_above_hull_meV_per_atom": 34, "magnetic_order": "none"}, "run_times": {"this_property": ["r²SCAN+rVV10 single point with band energies, 5 runs (8 atoms, 5×5×5 k-mesh): from 20 s (bands at 72 k-points) to 51 s (bands at 320 k-points) on 16 vCPUs (AMD EPYC), summing to 3.4 min.", "BoltzTraP2, band interpolation and Boltzmann transport (8 atoms, 4 bands, 602 irreducible k-points): 6 s on 4 vCPUs (Intel Xeon).", "Together these used 55 vCPU-minutes."]}}